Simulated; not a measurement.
{"property": "migration barrier, by several methods", "host": "CdTe", "host_structure": "zinc-blende", "defect": "interstitial Ca", "charge": 2, "unpaired_electrons": 0, "definition": "The highest point of the lowest path that was found on which the guest can travel without end in at least one direction, counted from the defect's lowest form (a form is a relaxed local minimum), at a fixed charge and spin. As for diffusion in equilibrium, the path needn't pass through that form, though a guest that starts there has to get out of it first. The guest may take a host atom's site while that atom stays beside it (within 3.3 Å for the lowest form, unless the path has a lower one, and about 4.7 Å on the way, or 0.3 Å more in the larger cell). It leaves out the energy to form the defect, and any trapping at others. That path is r²SCAN's, for travel in all three dimensions. Only this charge was tried. It needn't be the stable one at a given Fermi level.", "in_every_method": "The structures are r²SCAN's, in fixed supercells on the host's r²SCAN lattice, and the other methods' values are at those. A method shares the doubts of those that it builds on. There is no zero-point, thermal or spin–orbit term, and the two functionals have no added dispersion term. The values are for supercells with no spin polarisation, and a state with opposite moments on two parts of the defect can be lower. A charged cell has a uniform background, and no correction, which would nearly cancel in a barrier.", "check_against_measurements": "Only the two functionals were set against measurements of anything like this defect. The search can miss a lower form or path, which no later method would mend, and a measured barrier can include trapping or be along a harder direction.", "methods": [{"method": "r²SCAN", "program": "dft", "how": "Plane-wave PAW DFT, on the host's r²SCAN lattice, with the supercell fixed and all atoms free. Forms were relaxed from many starts and joined by climbing-image elastic bands, in r²SCAN at 420 eV, in 64 sites with 2×2×2 k-points. The search then went on from its low forms and hops in 128 sites with one mean-value k-point. In all it took 48 relaxations and 18 bands in r²SCAN. r²SCAN's barrier is from single points on the deciding structures, at 520 eV with 2×2×2 k-points. Those runs were made earlier, and aren't among the times below.", "known_error": "It missed 10 loosely measured barriers of interstitials, most in nitrides, by 0.43 eV on average (at worst 1.15 too low).", "barrier_eV": 1.09}, {"method": "HSE06", "program": "dft", "how": "r²SCAN's value, plus the change from r²SCAN to HSE06 in self-consistent single points, in 64 sites at 520 eV with 2×2×2 k-points.", "known_error": "With its own structures it did about as well as r²SCAN on those.", "barrier_eV": 1.09}, {"method": "RPA+ on r²SCAN's orbitals", "program": "dft", "how": "r²SCAN's value, plus the change from r²SCAN to exact exchange with random-phase correlation and a local short-range correction, evaluated once on r²SCAN's orbitals. That is for the whole cell of 64 sites at 500 eV, without the cores' correlation, at the one k-point (½, ½, 0).", "known_error": "It wasn't checked on this sort of defect, and was no nearer than r²SCAN to other guests' measured barriers. Another k-point moved its change by up to 0.24 eV in a test with a small gap, and by 0.03 or less in four others.", "barrier_eV": 1.08, "each_run_with_its_scf": ["70.9 minutes on 32 vCPUs, with 42 GiB", "75.5 minutes on 32 vCPUs, with 43 GiB"]}, {"method": "RPA+ on HSE06's orbitals", "program": "dft", "how": "HSE06's value, plus the change from HSE06 to exact exchange with random-phase correlation and a local short-range correction, evaluated once on HSE06's orbitals. That is for the whole cell of 64 sites at 500 eV, without the cores' correlation, at the one k-point (½, ½, 0).", "known_error": "It wasn't checked on this sort of defect, and was no nearer than r²SCAN to other guests' measured barriers. Other k-points moved its change by up to 0.05 eV in five hops in Si and Ge.", "barrier_eV": 1.08, "each_run_with_its_scf": ["66.3 minutes on 60 vCPUs, with 51 GiB", "99.9 minutes on 60 vCPUs, with 51 GiB"]}, {"method": "CCSD(T) embedded in RPA+", "program": "dft", "how": "The value in RPA+ on HSE06's orbitals, plus the change when coupled cluster with singles, doubles and perturbative triples replaces it for a region around the defect, in the same cell and at the same k-point. It keeps about 8 to 11 virtual natural orbitals for each occupied one, with an MP2 correction for more. The rest of the crystal stays in RPA+.", "known_error": "It wasn't checked on this sort of defect, and was no nearer than r²SCAN to other guests' measured barriers. A larger region or more virtual orbitals moved it by up to 0.03 eV in five simple closed-shell hops.", "why_null": "It wasn't run, since a region of whole shells, with all the nearest neighbours of the atoms that change, would have over about 48 occupied orbitals, the limit that was set for these machines' memory.", "barrier_eV": null}], "structures": {"about": "r²SCAN's places in the smaller cell, in Å, of the atoms near the change, at the minimum and then at the saddle, where like atoms are paired by nearness. The saddle needn't lie beside the minimum, so the arrows needn't show a single hop, and an atom's periodic image may be nearer to the guest than the place that is shown.", "unit_cell_ang": [[6.557, 0.0, 0.0], [0.0, 6.557, 0.0], [0.0, 0.0, 6.557]], "supercell_ang": [[0.0, 0.0, 13.115], [13.115, 0.0, 0.0], [0.0, 13.115, 0.0]], "atoms": ["Ca 0.00 0.00 0.00 → -0.88 -0.89 0.88", "Te -3.22 0.00 -0.01 → -3.41 0.09 -0.15", "Te 0.00 -3.22 0.00 → 0.15 -3.43 -0.09", "Te 0.00 0.00 3.22 → 0.08 0.15 3.41", "Cd -1.85 1.83 1.82 → -1.98 2.00 1.61", "Cd 1.84 -1.83 1.84 → 2.03 -1.58 1.99", "Cd 1.83 1.83 -1.84 → 1.62 1.63 -1.62", "Cd -1.82 -1.84 -1.84 → -1.58 -2.01 -2.03", "Te 3.22 0.00 -0.01 → 3.26 -0.02 0.02", "Te 0.00 3.22 0.00 → -0.03 3.25 0.02", "Te 0.00 0.00 -3.22 → -0.02 -0.03 -3.25"]}, "run_times": ["r²SCAN single point, in the DFT code, 2 runs (65 atoms): 50 to 67 s each on 16 vCPUs (AMD EPYC).", "HSE06 single point, in the DFT code, 2 runs (65 atoms): 375 to 376 s each on 16 vCPUs (AMD EPYC).", "RPA+ single point on r²SCAN's orbitals, in the DFT code, 2 runs (65 atoms): 4,256 to 4,528 s each on 32 vCPUs (AMD EPYC).", "RPA+ single point on HSE06's orbitals, in the DFT code, 2 runs (65 atoms): 3,978 to 5,996 s each on 60 vCPUs (AMD EPYC, Intel Xeon)."]}